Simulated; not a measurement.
{"formula": "KCaVO4", "space_group": "Cmcm", "property": "band gap", "method": {"name": "HSE06, without phonons or spin–orbit coupling, but for the values that name the coupling", "program": "dft"}, "values": {"band_gap_eV": 5.29, "gap_type": "direct", "valence_top_at": "Γ", "conduction_bottom_at": "Γ", "least_direct_gap_eV": 5.29, "band_gap_with_spin_orbit_eV": 5.29}, "structure": {"cell": {"a": 5.821, "b": 9.639, "c": 7.544}, "sites": [["K", "4c", 0, 0.3162, 0.25], ["Ca", "4a", 0, 0, 0], ["V", "4c", 0, 0.6605, 0.25], ["O", "8f", 0, 0.2328, 0.5731], ["O", "8g", 0.2442, 0.5554, 0.25]], "relaxed_in": "r²SCAN", "starting_structure": "a calculated one from the Open Quantum Materials Database"}, "ground_state": {"method": "r²SCAN", "program": "dft", "energy_above_hull_meV_per_atom": 0, "band_gap_eV": 4.08, "magnetic_order": "none"}, "notes_on_the_results": {"notes": ["Spin–orbit coupling doesn't change the gap in r²SCAN on this structure, and so is taken not to change HSE06's."], "on_the_method": {"known_error": "In our tests on 35 oxides of early transition metals to which it gave over 4 eV, HSE06's gap was always wider than the measured one, mostly an edge of absorption, by 1.0 eV on average."}}, "run_times": {"this_property": ["HSE06 single point with band energies (14 atoms, 36 k-points, bands at 5 k-points): 14 s on 16 vCPUs (AMD EPYC).", "r²SCAN+SOC single point with band energies (14 atoms, 48 k-points, with a search for the band edges over many further k-points): 7 s on 16 vCPUs (AMD EPYC).", "Together these used 5.6 vCPU-minutes.", "Of these, the runs added for a study of the band edges with spin–orbit coupling (methods run: r²SCAN+SOC) used 1.9 vCPU-minutes.", "A calculation may also rest on runs that weren't added for it."]}}